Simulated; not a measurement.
{"material": "amorphous SiO₂/largely crystalline HfO₂ with an oxide layer of 75% Pm and 25% Pb", "family": "dipole layers between amorphous silica and largely crystalline hafnia", "design": {"dopant": "Pm", "codopant": "Pb", "share": 25}, "added_cations_1e14_per_cm2": {"Pb": 1.81, "Pm": 5.44}, "method": "Learned potentials made this structure. NEP89 quenched the two films, and PET-MAD relaxed them, and then, with every mass set to 25 u, melted the middle of the stack at 5000 K, held it at 3200 K for 4.5 ps, cooled it to 1400 K in 9 ps and then to 100 K, and relaxed it. r²SCAN in our DFT code at 500 eV (PAW, Γ point, dipole correction) then relaxed it for up to 12 steps, towards 0.12 eV/Å. Atoms tagged 0 stayed where the potentials put them, and those tagged 2 moved as one body. The undoped stacks' and crystalline oxides' values were calculated beforehand in our DFT code, with the same PAW files. A threshold shift is the vacuum step of a blank, which is the same stack with a layer of HfO₂, less this stack's. The learned potential is poor for open 4f shells, so it melted La in place of Pm, and only the DFT relaxation tells the two apart. There Pm is trivalent, with its 4f electrons held in the core, so their levels are left out of the gap.", "check_against_measurements": "This method missed its check: for six elements, differences between mean shifts were 0.32 V off, where 0.25 was allowed and predicting no change gives 0.44. That supports a large change's direction, and not its size. The other quantities are unchecked. No measured shift was compared for Pb. No measured shift was compared for Pm.", "limits": "There is no silicon channel, gate metal or fixed charge, and the layer was put at the interface by hand. The potentials have no explicit long-range electrostatics. PET-MAD's energies favour large dipoles more than r²SCAN's do, so it probably exaggerates differences between layers. The slab's free faces can set its gap. The melt's height is fixed by an assumed volume for each oxide, which the added thickness mostly repeats.", "note": "This is one small glass. Its step scatters from glass to glass by 0.6 to 1.2 V, depending on the layer, so only the mean of many is a prediction. A state's shares are as our DFT code divides it among the atoms, and another division would give other shares.", "caution": "Some of these results are doubtful; see the notes after them.", "zero_of_the_shifts": "The blank only adds HfO₂ to HfO₂, which should shift nothing, yet its vacuum step lies 0.26 ± 0.05 V from that of the stack with no layer, for an unknown cause. So the zero of these shifts is unsure by about that much, and those from the blank were mostly more negative than the measured ones.", "threshold_shift_of_all_cells_V": {"mean": -0.621, "standard_error": 0.069, "cells": 128, "mean_from_the_stack_with_no_layer": -0.356}, "r2SCAN": {"vacuum_step_hafnia_less_silica_eV": -0.167, "slab_gap_eV": 3.507, "highest_filled_state_shares": {"O": 0.94, "Si": 0.0, "Hf": 0.06, "Pb": 0.0, "Pm": 0.0}, "lowest_empty_state_shares": {"O": 0.41, "Si": 0.03, "Hf": 0.0, "Pb": 0.52, "Pm": 0.03}, "threshold_shift_V": -1.333, "largest_force_left_eV_per_angstrom": 0.343, "dopants": {"Pb": {"effective_coordination_number": 2.76, "oxygen_bond_angstrom": 2.336, "share_of_its_oxygens_on_Si": 0.86, "share_of_its_oxygens_on_Hf": 0.29}, "Pm": {"effective_coordination_number": 5.52, "oxygen_bond_angstrom": 2.358, "share_of_its_oxygens_on_Si": 0.34, "share_of_its_oxygens_on_Hf": 0.76}}, "Si_O_Si_bridges": 42, "oxygens_on_one_Si": 12, "O_O_bonds": 0}, "structure_from_the_learned_potentials": {"cell_angstrom": [10.5, 10.5, 30.0], "elements": "O Si O O O O Si O O O Si O O O Si O O Si O Si O Si O O O Si O Si Si O Si Si O O O O Si O O O O O Si O O O O O Si Si Si Si O O O O O O O O Si O O Si Si Si O O Si O Si O O Hf O Hf Hf Hf Hf O Hf O Hf Hf O O Hf O Hf O Hf O Hf O O Hf O O O Hf O Hf O O O O O O O O O O Hf O O O O O O O O O O O Hf Hf Hf O Hf O O Hf O O O O Hf O Hf O Hf O O O O Pb Pm O Pm Pm O O O O Pm O Pb O O Pm O O Pm", "tags": "0101000010011010010001010111010000100011110111101101010110111110100100111122112212211212121122221111122122211221212221111222122111121211122221211111111111111111111", "positions_angstrom": [[2.121, 7.28, 5.446], [6.5, 8.893, 10.144], [10.264, 1.556, 8.181], [1.392, 10.033, 16.103], [2.691, 8.242, 7.936], [8.355, 8.876, 7.001], [4.831, 10.38, 6.33], [0.05, 10.174, 6.22], [7.201, 9.688, 13.229], [6.27, 8.581, 8.569], [0.687, 0.964, 6.958], [2.814, 9.15, 11.584], [1.386, 2.546, 10.194], [10.127, 7.461, 5.817], [8.501, 6.534, 13.898], [0.096, 8.623, 8.233], [5.405, 4.219, 6.596], [4.551, 5.398, 10.265], [1.073, 3.748, 7.786], [0.381, 2.865, 8.94], [3.674, 9.359, 5.752], [9.681, 4.411, 10.926], [3.021, 3.514, 5.923], [6.788, 7.444, 10.784], [0.8, 4.905, 5.462], [0.592, 7.608, 13.582], [7.87, 7.323, 20.19], [1.861, 2.655, 14.157], [0.868, 6.426, 6.03], [3.382, 4.28, 10.494], [1.425, 3.586, 6.211], [3.498, 0.993, 8.553], [4.831, 1.484, 5.856], [4.603, 10.494, 7.922], [7.641, 9.972, 10.592], [6.742, 6.724, 6.839], [9.913, 8.779, 6.771], [4.023, 2.496, 8.155], [3.334, 0.739, 10.119], [0.781, 4.907, 11.023], [9.555, 0.272, 15.051], [8.546, 5.567, 10.857], [6.857, 8.356, 7.083], [3.842, 6.775, 10.802], [8.632, 4.082, 16.471], [9.603, 3.676, 9.477], [5.817, 5.017, 11.227], [1.055, 6.288, 7.649], [2.527, 7.581, 11.3], [7.106, 6.025, 11.424], [1.317, 7.613, 8.539], [0.598, 10.407, 14.758], [0.813, 2.128, 5.808], [7.795, 7.222, 15.181], [2.126, 0.716, 7.7], [4.157, 0.758, 12.618], [2.242, 3.281, 12.653], [6.137, 9.443, 6.087], [9.27, 0.598, 12.282], [1.402, 7.503, 10.126], [3.943, 10.339, 11.361], [7.168, 6.114, 13.038], [1.803, 5.135, 16.796], [5.452, 5.758, 7.21], [7.682, 0.23, 12.096], [3.242, 7.932, 6.418], [4.287, 6.706, 6.603], [5.165, 9.503, 10.764], [4.372, 2.923, 6.612], [5.309, 5.519, 8.816], [1.964, 3.794, 11.146], [9.554, 7.458, 13.042], [9.914, 4.17, 18.859], [7.302, 2.662, 17.028], [2.637, 3.317, 22.533], [4.388, 4.731, 23.018], [6.056, 8.237, 20.515], [9.668, 3.12, 20.47], [4.387, 9.978, 23.032], [6.142, 5.843, 22.738], [5.901, 6.349, 15.626], [9.636, 3.313, 22.537], [0.887, 4.729, 23.018], [1.028, 5.553, 19.029], [2.648, 4.309, 19.026], [2.637, 0.591, 22.736], [9.634, 8.478, 20.472], [4.386, 8.604, 24.504], [2.665, 8.259, 20.307], [7.883, 3.356, 24.491], [4.446, 0.383, 19.116], [0.824, 1.958, 20.189], [9.638, 2.062, 24.12], [2.636, 8.565, 22.548], [4.384, 3.359, 24.489], [0.888, 9.977, 23.032], [9.41, 9.599, 18.804], [7.881, 9.785, 20.946], [0.914, 9.627, 20.8], [10.437, 5.176, 15.998], [2.88, 9.56, 18.677], [7.889, 4.729, 23.022], [0.887, 6.163, 24.549], [7.901, 1.94, 20.246], [4.388, 0.92, 24.549], [6.134, 3.319, 22.534], [6.135, 8.566, 22.549], [3.004, 1.755, 18.467], [7.86, 4.452, 20.858], [0.888, 0.919, 24.55], [0.89, 3.358, 24.489], [0.728, 6.938, 15.03], [2.638, 7.31, 24.128], [4.452, 4.332, 20.937], [7.893, 6.163, 24.552], [9.637, 0.586, 22.741], [6.139, 0.591, 22.738], [0.919, 4.438, 20.929], [9.305, 5.203, 14.249], [4.411, 7.232, 20.471], [0.567, 7.086, 20.319], [9.639, 5.841, 22.734], [9.636, 8.562, 22.547], [4.387, 6.164, 24.548], [6.119, 3.303, 20.424], [7.886, 9.976, 23.034], [6.138, 2.067, 24.119], [1.168, 1.194, 13.86], [2.722, 2.992, 20.427], [8.703, 1.431, 17.675], [6.038, 1.274, 18.071], [2.638, 2.068, 24.118], [4.326, 9.752, 20.878], [2.636, 5.843, 22.733], [6.094, 9.485, 18.949], [5.42, 4.423, 15.459], [7.731, 0.284, 19.091], [7.888, 0.918, 24.554], [9.639, 7.309, 24.128], [0.888, 8.604, 24.504], [6.139, 7.312, 24.13], [6.111, 6.536, 17.479], [7.883, 8.603, 24.505], [4.308, 7.401, 15.375], [1.775, 7.026, 12.616], [0.392, 10.47, 11.111], [0.89, 0.448, 18.409], [6.907, 1.934, 15.186], [7.987, 5.716, 18.524], [2.484, 7.785, 16.59], [4.586, 1.871, 20.468], [2.433, 7.026, 18.688], [6.347, 3.857, 18.455], [10.135, 6.375, 17.595], [5.259, 2.556, 13.556], [0.816, 9.223, 13.622], [7.478, 9.83, 15.358], [6.956, 1.667, 12.291], [9.473, 3.389, 12.093], [3.673, 3.744, 17.053], [0.689, 3.453, 14.928], [3.236, 2.586, 14.969], [9.043, 2.526, 14.033]]}, "structure_after_r2SCAN": {"cell_angstrom": [10.5, 10.5, 30.0], "elements": "O Si O O O O Si O O O Si O O O Si O O Si O Si O Si O O O Si O Si Si O Si Si O O O O Si O O O O O Si O O O O O Si Si Si Si O O O O O O O O Si O O Si Si Si O O Si O Si O O Hf O Hf Hf Hf Hf O Hf O Hf Hf O O Hf O Hf O Hf O Hf O O Hf O O O Hf O Hf O O O O O O O O O O Hf O O O O O O O O O O O Hf Hf Hf O Hf O O Hf O O O O Hf O Hf O Hf O O O O Pb Pm O Pm Pm O O O O Pm O Pb O O Pm O O Pm", "tags": "0101000010011010010001010111010000100011110111101101010110111110100100111122112212211212121122221111122122211221212221111222122111121211122221211111111111111111111", "positions_angstrom": [[2.121, 7.28, 5.446], [6.534, 8.788, 10.167], [10.264, 1.556, 8.181], [1.608, 9.837, 16.229], [2.691, 8.242, 7.936], [8.355, 8.876, 7.001], [4.831, 10.38, 6.33], [0.05, 10.174, 6.22], [7.002, 9.558, 13.292], [6.27, 8.581, 8.569], [0.687, 0.964, 6.958], [2.774, 9.095, 11.606], [1.504, 2.537, 10.078], [10.127, 7.461, 5.817], [8.525, 6.187, 14.027], [0.096, 8.623, 8.233], [5.405, 4.219, 6.596], [4.593, 5.388, 10.285], [1.073, 3.748, 7.786], [0.381, 2.865, 8.94], [3.674, 9.359, 5.752], [9.787, 4.154, 11.1], [3.021, 3.514, 5.923], [7.046, 7.343, 10.713], [0.8, 4.905, 5.462], [0.7, 7.297, 13.732], [8.231, 6.65, 20.203], [1.998, 2.333, 14.029], [0.868, 6.426, 6.03], [3.447, 4.252, 10.493], [1.425, 3.586, 6.211], [3.498, 0.993, 8.553], [4.831, 1.484, 5.856], [4.603, 10.494, 7.922], [7.555, 9.956, 10.668], [6.742, 6.724, 6.839], [9.913, 8.779, 6.771], [4.023, 2.496, 8.155], [3.417, 0.656, 10.117], [0.848, 4.753, 11.216], [9.771, 0.201, 15.18], [8.615, 5.263, 11.205], [6.857, 8.356, 7.083], [3.851, 6.742, 10.811], [8.985, 3.433, 16.41], [9.653, 3.683, 9.539], [5.868, 5.029, 11.225], [1.055, 6.288, 7.649], [2.513, 7.516, 11.306], [7.184, 5.954, 11.508], [1.317, 7.613, 8.539], [0.767, 10.182, 14.898], [0.813, 2.128, 5.808], [7.899, 6.75, 15.41], [2.126, 0.716, 7.7], [4.306, 0.6, 12.591], [2.414, 2.952, 12.552], [6.137, 9.443, 6.087], [9.26, 0.181, 12.57], [1.409, 7.428, 10.116], [3.989, 10.197, 11.343], [7.165, 6.124, 13.112], [1.829, 4.285, 16.871], [5.452, 5.758, 7.21], [7.675, 0.068, 12.217], [3.242, 7.932, 6.418], [4.287, 6.706, 6.603], [5.124, 9.223, 10.774], [4.372, 2.923, 6.612], [5.309, 5.519, 8.816], [2.076, 3.681, 11.144], [9.632, 7.163, 13.314], [10.183, 3.578, 18.893], [7.798, 2.002, 17.191], [3.014, 2.636, 22.507], [4.765, 4.05, 22.992], [6.356, 7.527, 20.474], [10.007, 2.447, 20.456], [4.764, 9.297, 23.006], [6.519, 5.162, 22.712], [6.044, 5.915, 15.931], [10.013, 2.632, 22.511], [1.264, 4.047, 22.992], [1.327, 4.906, 18.988], [3.053, 3.826, 19.041], [3.014, -0.09, 22.71], [9.999, 7.762, 20.46], [4.763, 7.923, 24.478], [2.979, 7.598, 20.238], [8.26, 2.674, 24.465], [4.822, -0.249, 19.105], [1.196, 1.346, 20.181], [10.015, 1.381, 24.094], [3.014, 7.884, 22.522], [4.761, 2.678, 24.463], [1.265, 9.295, 23.006], [9.802, 8.917, 18.809], [8.283, 9.09, 20.938], [1.283, 8.981, 20.737], [10.601, 4.699, 15.986], [3.207, 8.99, 18.611], [8.266, 4.048, 22.996], [1.264, 5.482, 24.523], [8.229, 1.245, 20.37], [4.765, 0.239, 24.523], [6.512, 2.637, 22.508], [6.512, 7.885, 22.523], [3.402, 1.225, 18.452], [8.222, 3.8, 20.84], [1.265, 0.237, 24.524], [1.267, 2.676, 24.463], [0.991, 6.48, 15.096], [3.015, 6.628, 24.102], [4.84, 3.66, 20.908], [8.27, 5.481, 24.526], [10.014, -0.096, 22.715], [6.516, -0.09, 22.712], [1.288, 3.776, 20.885], [9.242, 4.772, 14.226], [4.688, 6.558, 20.396], [0.993, 6.427, 20.359], [10.016, 5.16, 22.708], [10.013, 7.881, 22.521], [4.764, 5.483, 24.522], [6.502, 2.592, 20.446], [8.263, 9.295, 23.008], [6.515, 1.385, 24.093], [1.381, 0.809, 13.776], [3.11, 2.427, 20.384], [9.238, 0.864, 17.958], [6.493, 0.604, 18.117], [3.015, 1.386, 24.092], [4.685, 9.07, 20.824], [3.013, 5.162, 22.707], [6.461, 8.827, 18.956], [5.454, 4.034, 15.516], [8.132, -0.409, 19.172], [8.265, 0.236, 24.528], [10.016, 6.628, 24.102], [1.265, 7.923, 24.478], [6.516, 6.631, 24.104], [6.408, 5.912, 17.765], [8.26, 7.922, 24.479], [4.546, 7.119, 15.746], [1.821, 6.885, 12.62], [0.581, 10.839, 11.459], [1.202, -0.188, 18.59], [7.115, 1.46, 15.346], [8.31, 5.035, 18.657], [2.629, 7.587, 16.621], [4.955, 1.196, 20.465], [2.613, 6.498, 18.504], [6.836, 3.195, 18.49], [10.295, 5.801, 17.645], [5.434, 2.106, 13.869], [0.899, 8.887, 13.924], [7.703, 9.496, 15.347], [7.149, 1.6, 12.477], [9.792, 2.847, 12.007], [3.788, 3.162, 17.039], [0.767, 3.124, 14.671], [3.307, 2.223, 14.941], [9.103, 2.26, 14.051]]}, "notes_on_the_results": {"known_limit": "Where our DFT code holds a lanthanide's 4f shell in the core, it uses pslibrary's PAW files with an added f projector. That projector was set by agreement with VASP, so a repeat in VASP isn't wholly independent. "}, "run_times": ["melt and quench of 2 cells with the learned potential PET-MAD, 64 runs (163 atoms): 2,333 to 4,987 s each on 4 vCPUs (AMD EPYC, Intel Xeon).", "r²SCAN relaxation in our DFT code, 128 runs (163 atoms): 156 to 1,598 s each on 16 vCPUs (AMD EPYC, Intel Xeon).", "HSE06 single point in our DFT code, 4 runs (163 atoms): 1,265 to 1,348 s each on 16 vCPUs (AMD EPYC, Intel Xeon)."]}